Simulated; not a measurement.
{"formula": "AuAlTe", "space_group": "C2/m", "property": "Bader charges", "method": {"name": "r²SCAN+rVV10, with Bader's analysis of the density", "program": "our DFT code", "known_error": "In our tests on over 100 crystals, our DFT code's and VASP's mean charges of an element differed by 0.01 e in the median, and by about 0.3 e at most, in perchlorates, where our DFT code's match a calculation with all the electrons."}, "notes": ["A Bader charge is not an oxidation state: in a salt it's usually smaller, and in an alloy it also counts how the atoms share the space.", "Our own script averages the atoms' charges, and gives any maximum of the density on a bond between two like atoms of a non-metal or metalloid to those atoms.", "Electrons between the atoms, as in an electride, count as an atom's unless the density has a maximum there.", "The values leave out spin–orbit coupling."], "values": {"mean_charges_e": {"Au": -1.49, "Al": 2.05, "Te": -0.57}, "mean_basin_volumes_Å3": {"Au": 31.0, "Al": 6.9, "Te": 35.0}}, "structure": {"cell": {"a": 11.19, "b": 4.342, "c": 6.72, "beta": 116.63}, "sites": [["Au", "4i", 0.071, 0, 0.3308], ["Al", "4i", 0.3225, 0, 0.4783], ["Te", "4i", 0.3934, 0, 0.15]], "relaxed_in": "r²SCAN+rVV10", "starting_structure": "a calculated one from the Alexandria database"}, "ground_state": {"method": "r²SCAN+rVV10", "program": "our DFT code", "energy_above_hull_meV_per_atom": 59, "magnetic_order": "none"}, "run_times": {"this_property": ["Our DFT code, r²SCAN+rVV10 single point with Bader charges (6 atoms, 576 k-points): 12 s on 16 vCPUs (AMD EPYC)."]}}